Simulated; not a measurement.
{"formula": "MgCuAs", "space_group": "P4/nmm", "property": "point defect", "of": {"defect": "Al on Mg's site"}, "method": {"name": "r²SCAN supercell at one k-point, searched from several starting structures in PBEsol, corrected for its size, and set against HSE06's band edges", "program": "VASP 6.6.1, with our DFT code for the band edges and the permittivity, and pydefect 0.10.1 for the correction"}, "notes": ["Aligned by the mean electrostatic potential, HSE06's valence-band top lies 0.32 eV below r²SCAN's, and its conduction-band bottom 0.18 eV below r²SCAN's, whose gap is 0.10 eV with the supercell's settings. Unless it is said below, a deep level stays put while those edges move, so its depth changes by that edge's shift.", "Only the nearest neighbours are listed, so longer bonds may be left out.", "The remaining notes are on the crystal's structure and ground state.", "A real form can lie above another if it is made at high pressure or temperature. DFT can also misrank two forms, as r²SCAN puts rutile above anatase, and hcp Co above bcc."], "caution": "Some of these results are doubtful; see the notes after them.", "values": {"host_band_gap_eV": 0.23, "stable_charges": [1, 0], "further_charges_may_be_stable": true, "transition_levels": [{"charges": "+1/0", "above_valence_band_eV": 0.22, "below_conduction_band_eV": 0.01, "kind": "shallow donor"}], "formation_energy_with_fermi_level_at_valence_band_top_eV": {"+1": 1.27, "0": 1.49}, "formation_energy_with_fermi_level_in_mid_gap_eV": 1.39, "growth_for_these_energies": {"favours_the_defect": "most", "chemical_potentials_from_elements_at_0_K_eV": {"Al": -1.19, "Mg": -1.28}, "in_equilibrium_with": ["the phases into which the crystal would decompose, in its place", "solid Mg₃As₂ from the Materials Project", "solid MgAs₄ from the Materials Project", "solid AlAs from the Materials Project"]}}, "structure": {"origin_choice": 2, "cell": {"a": 3.961, "c": 6.266}, "sites": [["Mg", "2c", 0.25, 0.25, 0.3209], ["Cu", "2a", 0.75, 0.25, 0], ["As", "2c", 0.25, 0.25, 0.7466]], "relaxed_in": "r²SCAN", "starting_structure": "a calculated one from the Materials Project"}, "ground_state": {"method": "r²SCAN", "program": "our DFT code", "energy_above_hull_meV_per_atom": 22, "magnetic_order": "none"}, "notes_on_the_results": {"notes": ["Charges from +1 to −1 were calculated, in a supercell of 48 atoms whose images lie 10.1 Å apart. There, at one mean-value k-point, away from Γ, VASP relaxed ten defect structures with PBEsol, and then, with r²SCAN, the best at each charge that the defect held. A relaxation stops, often at its first step in the second functional, once it is predicted to gain under 4 meV more in the first or 8 meV in the second, and that gain is counted. One that runs out of steps may have up to 50 meV left. The size correction (after Kumagai and Oba) uses a static permittivity of 22 to 26 by axis, from our DFT code's perturbation theory with r²SCAN. That functional gives this crystal a direct gap of only 0.12 eV, so the permittivity is a rough one, from a coarse k-mesh that avoids the points of high symmetry.", "The level (+1/0) is shallow: no deeper state of its electron was found by a search that began in PBEsol, and a hydrogen-like model with a calculated band mass of 0.5 free-electron masses binds it by roughly 0.011 eV.", "At a charge of +1, it has 5 As at 2.65 to 2.75 Å and 4 Cu at 2.76 Å, where Mg had 5 As at 2.67 to 2.83 Å and 4 Cu at 2.82 Å.", "These energies put the crystal 22 meV per atom above its competing phases of other formulas, which is within the functional's error, so it is taken as level with them, which narrows the chemical potentials' range or fixes them.", "At a charge of −1 the extra electrons spread widely from each of the search's usual starting structures that settled in PBEsol, whose conduction band lies too low. So four distorted starting structures were relaxed again at a k-point where that band lies 0.89 eV higher. None gave a settled structure with those electrons localised in the gap. A DX centre isn't ruled out.", "The remaining notes are on the crystal's structure and ground state.", "Another structure of this formula, in space group Pnma, lies 7 meV per atom below the crystal.", "In r²SCAN, a gap as narrow as this crystal's is often half the real one, or less."], "on_the_method": {"known_error": "Twenty donors' levels were 0.15 eV from measured ones on average, but the seven deeper than 0.1 eV were 0.4 off and the worst 1.4; formation energies were 0.5 eV off for Schottky and Frenkel pairs, nearly all in halides, and a like calculation of neutral oxygen vacancies was 0.8 eV off."}}, "run_times": {"this_property": ["Our DFT code, r²SCAN single point (6 atoms, 96 k-points): 6 s on 4 vCPUs (AMD EPYC).", "Our DFT code, HSE06 single point with band energies, 2 runs (6 atoms, 245 k-points, bands at 5 k-points): 74 s to 1.7 min each on 16 vCPUs (AMD EPYC).", "Our DFT code, r²SCAN single point with band energies (6 atoms, 216 k-points, bands at 4 k-points): 7 s on 4 vCPUs (AMD EPYC).", "Our DFT code, r²SCAN DFPT permittivity and Born charges with their ground state (6 atoms, 108 k-points): 3.4 min on 4 vCPUs (AMD EPYC).", "Our DFT code, r²SCAN DFPT Γ-point phonons with their ground state (6 atoms, 108 k-points): 4.2 min on 4 vCPUs (AMD EPYC).", "pydefect, finite-size charge corrections, 9 runs: 2 to 3 s each on 4 vCPUs (AMD EPYC), summing to 19 s.", "Its runs, timed or not, include those on the perfect crystal, and any on an element, but not those behind its hull of competing phases."]}}